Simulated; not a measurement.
{"formula": "Sc6SeS3", "space_group": "P2_1/m", "property": "electric field gradients and quadrupole couplings", "method": {"name": "r²SCAN", "program": "dft", "known_error": "In our tests on 74 crystals, none a known magnet or with a U, 83 quadrupole couplings lay typically 10% from the measured ones, but small ones can be far off, and in four salts with nearly degenerate d orbitals Fe's Mössbauer splittings were mostly 1.6 to 3 times too large."}, "notes": ["The gradients are for atoms at rest. Vzz is the tensor's principal value of largest size. A coupling is the size of eQVzz/h, for the isotope's tabulated quadrupole moment Q (Stone, IAEA, INDC(NDS)-0833, 2021). A site's number counts its element's sites in the structure's order.", "The gradients are those of the magnetic state, whose order, uneven filling of the orbitals or slight distortion can give a site a gradient or an asymmetry that the structure's symmetry forbids. Where it makes a site's atoms differ, the largest is given. An NQR line leaves out the hyperfine field of that order, which would split it."], "caution": "Some of these results are doubtful; see the notes after them.", "structure": {"cell": {"a": 10.696, "b": 3.619, "c": 11.145, "beta": 114.48}, "sites": [["Sc", "2e", 0.0323, 0.25, 0.3982], ["Sc", "2e", 0.2513, 0.25, 0.7647], ["Sc", "2e", 0.407, 0.25, 0.5674], ["Sc", "2e", 0.4356, 0.25, 0.1212], ["Sc", "2e", 0.7714, 0.25, 0.7301], ["Sc", "2e", 0.8911, 0.25, 0.0522], ["Se", "2e", 0.7897, 0.25, 0.4348], ["S", "2e", 0.0228, 0.25, 0.7753], ["S", "2e", 0.4128, 0.25, 0.3411], ["S", "2e", 0.652, 0.25, 0.0605]], "relaxed_in": "r²SCAN", "starting_structure": "a calculated one from the Alexandria database"}, "values": {"sites": {"Sc1": {"Vzz_1e21_V_per_m2": 0.69, "asymmetry": 0.16, "Vzz_axis": "at 79° to its shortest bond (to S)", "isotope": "45Sc", "quadrupole_coupling_size_MHz": 3.69, "highest_NQR_line_MHz": 0.788}, "Sc2": {"Vzz_1e21_V_per_m2": -2.05, "asymmetry": 0.05, "Vzz_axis": "towards a neighbouring S", "isotope": "45Sc", "quadrupole_coupling_size_MHz": 10.9, "highest_NQR_line_MHz": 2.34}, "Sc3": {"Vzz_1e21_V_per_m2": -1.43, "asymmetry": 0.44, "Vzz_axis": "towards a neighbouring S", "isotope": "45Sc", "quadrupole_coupling_size_MHz": 7.62, "highest_NQR_line_MHz": 1.6}, "Sc4": {"Vzz_1e21_V_per_m2": 1.86, "asymmetry": 0.37, "Vzz_axis": "at 77° to its shortest bond (to S)", "isotope": "45Sc", "quadrupole_coupling_size_MHz": 9.88, "highest_NQR_line_MHz": 2.09}, "Sc5": {"Vzz_1e21_V_per_m2": 2.97, "asymmetry": 0.69, "Vzz_axis": "at 87° to its shortest bond (to S)", "isotope": "45Sc", "quadrupole_coupling_size_MHz": 15.8, "highest_NQR_line_MHz": 3.22}, "Sc6": {"Vzz_1e21_V_per_m2": -1.49, "asymmetry": 0.3, "Vzz_axis": "along c", "isotope": "45Sc", "quadrupole_coupling_size_MHz": 7.92, "highest_NQR_line_MHz": 1.68}, "Se": {"Vzz_1e21_V_per_m2": 6.02, "asymmetry": 0.55}, "S1": {"Vzz_1e21_V_per_m2": 0.81, "asymmetry": 0.71, "isotope": "33S", "quadrupole_coupling_size_MHz": 1.37, "highest_NQR_line_MHz": 0.739}, "S2": {"Vzz_1e21_V_per_m2": 0.78, "asymmetry": 0.42, "isotope": "33S", "quadrupole_coupling_size_MHz": 1.3, "highest_NQR_line_MHz": 0.67}, "S3": {"Vzz_1e21_V_per_m2": 1.36, "asymmetry": 0.02, "isotope": "33S", "quadrupole_coupling_size_MHz": 2.27, "highest_NQR_line_MHz": 1.14}}}, "ground_state": {"method": "r²SCAN", "program": "dft", "energy_above_hull_meV_per_atom": 65, "magnetic_order": "ferromagnetic", "kind_of_order_is_decided_in_this_method": false}, "notes_on_the_results": {"notes": ["At Se, S1, S2 and S3, a coarser mesh of k-points may change the gradient by up to a quarter, or by 0.04 × 10²¹ V/m² where it is small.", "The remaining notes are on the crystal's structure and ground state.", "The magnetic order is undecided, since a rougher run with opposed spins, which are slight within the atomic spheres, ended near or below parallel spins and wasn't followed up. DFT often gives a metal weak moments that the real one lacks, so this one's may not be real."]}, "run_times": {"this_property": ["r²SCAN single point with electric field gradients, 2 runs (20 atoms, spin-polarised): 66 s (216 k-points) and 2.6 min (540 k-points) on 16 vCPUs (AMD EPYC)."]}}